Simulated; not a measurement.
{"formula": "C32H36N2O4S2", "space_group": "P-1", "property": "refractive index and optical absorption", "method": {"name": "r²SCAN+rVV10 by independent particles, moved to HSE06's gap, without excitons, local fields, phonons or spin–orbit coupling", "program": "dft", "known_error": "In our tests on three crystals of molecules or rare-gas atoms the refractive index was 6 to 9% too high, partly because their relaxed cells are denser than the measured ones."}, "notes": ["Local fields, which are strong in a molecule or a molecular ion, would lower the index most along its bonds, and can halve the birefringence, though they hardly changed a carbonate's.", "The onsets rest on HSE06's gap, which is too narrow in such crystals, and leave out excitons, which lower a real edge and so take back much of that error, or reverse it. In our two tests, that gap lay 0.3 and 0.4 eV above the measured edge of absorption.", "Coordinates of k are in the reciprocal axes of the conventional cell.", "The remaining notes are on the crystal's structure and ground state.", "In a crystal of molecules, the gap in r²SCAN+rVV10 was typically 35 to 45% narrower than by G₀W₀ in our tests."], "structure": {"cell": {"a": 8.405, "b": 9.044, "c": 10.09, "alpha": 105.46, "beta": 104.25, "gamma": 99.95}, "sites": [["C", "2i", 0.0001, 0.2597, 0.2353], ["C", "2i", 0.0208, 0.242, 0.5557], ["C", "2i", 0.0581, 0.1597, 0.6544], ["C", "2i", 0.0669, 0.9033, 0.2944], ["C", "2i", 0.0688, 0.6115, 0.8139], ["C", "2i", 0.1438, 0.7383, 0.4878], ["C", "2i", 0.1473, 0.3265, 0.3705], ["C", "2i", 0.1533, 0.3129, 0.5051], ["C", "2i", 0.1887, 0.6754, 0.9677], ["C", "2i", 0.2311, 0.8845, 0.3392], ["C", "2i", 0.268, 0.8003, 0.4353], ["C", "2i", 0.2631, 0.5486, 0.014], ["C", "2i", 0.351, 0.1805, 0.0443], ["C", "2i", 0.3675, 0.9494, 0.2857], ["C", "2i", 0.4155, 0.4552, 0.4873], ["C", "2i", 0.4466, 0.1234, 0.1597], ["H", "2i", 0.0378, 0.4829, 0.1944], ["H", "2i", 0.0382, 0.9672, 0.2187], ["H", "2i", 0.0444, 0.1917, 0.1507], ["H", "2i", 0.101, 0.8229, 0.7506], ["H", "2i", 0.1339, 0.5568, 0.7401], ["H", "2i", 0.1193, 0.724, 0.0406], ["H", "2i", 0.1718, 0.6687, 0.559], ["H", "2i", 0.1848, 0.1424, 0.6877], ["H", "2i", 0.1615, 0.4469, 0], ["H", "2i", 0.2522, 0.082, 0.9606], ["H", "2i", 0.293, 0.2717, 0.0913], ["H", "2i", 0.2906, 0.7756, 0.9779], ["H", "2i", 0.3413, 0.5928, 0.1272], ["H", "2i", 0.3413, 0.5049, 0.948], ["H", "2i", 0.3947, 0.7835, 0.4668], ["H", "2i", 0.4367, 0.2311, 0.993], ["H", "2i", 0.511, 0.0346, 0.119], ["H", "2i", 0.4586, 0.7786, 0.7522], ["O", "2i", 0.3243, 0.0534, 0.2186], ["O", "2i", 0.5022, 0.9141, 0.2999], ["N", "2i", 0.2955, 0.4068, 0.3628], ["S", "2i", 0.3557, 0.4029, 0.6239]], "relaxed_in": "r²SCAN+rVV10", "starting_structure": "a measured one from the Crystallography Open Database"}, "values": {"refractive_index_at_long_wavelengths": 1.84, "electronic_permittivity": 3.43, "refractive_index_at_589_nm": 1.97, "refractive_index_at_589_nm_by_polarisation": {"at 38° from b": 1.61, "at 44° from c": 1.87, "at 36° from a": 2.45}, "birefringence_at_long_wavelengths": 0.526, "birefringence_at_589_nm": 0.835, "abbe_number": 4.6, "onset_of_direct_absorption_at_1_per_μm_eV": 2.87, "onset_above_band_gap_eV": 0.13, "onset_of_direct_absorption_at_10_per_μm_eV": 2.87, "direct_absorption_at_589_nm_per_μm": 0, "efficiency_of_an_ideal_solar_cell_0.5_μm_thick_by_direct_absorption_percent": 4.1}, "ground_state": {"method": "r²SCAN+rVV10", "program": "dft", "energy_above_hull_meV_per_atom": 149, "magnetic_order": "none"}, "notes_on_the_results": {"notes": ["Every transition is moved up by 0.59 eV, which makes the least direct gap 2.87 eV, as in HSE06. The band gap in HSE06 is 2.74 eV, and without phonons nothing is absorbed between the two.", "The transition across r²SCAN+rVV10's least direct gap, at the zone-boundary point k = (0.5, 0, 0), is allowed: its Kane energy 2|p|²/m is 1.80 eV, as a mean over polarisations.", "Some polarisation reaches 1 per μm at 2.87 eV, but from 3.15 to 3.44 eV none does, and only at 4.36 eV do they all. The first polarisation lies at 36° from a and the last at 38° from b, 83° apart. In between, the strongest absorption falls back to 0.00 per μm, at 3.23 eV.", "Up to 10 eV, the mean ε₂, smoothed by 0.1 eV, has 6 peaks, of which the lowest in energy and the most prominent are 7.0 at 3.0 eV, 1.9 at 4.5 eV, 1.8 at 5.1 eV and 2.5 at 5.8 eV.", "The mean indices, the absorption, its onsets and the efficiency are from n and k averaged over the three principal polarisations, whose permittivities are the eigenvalues of the complex tensor. The electronic permittivity is the mean of those eigenvalues in the static limit, and so needn't be the mean index squared.", "Sunlight (AM1.5G) offers 3.6 mA/cm² above the band gap of 2.74 eV, of which a film 500 nm thick on a mirror, with no reflection at its front, absorbs 1.8 by direct transitions. With only the radiative loss of a perfect absorber with that gap, a film's efficiency would be 4.1%.", "At photon energies where a polarisation has a negative ε₁ and an ε₂ under 0.05, it reflects light and hardly absorbs it, so its k counts as zero in the absorption, the onsets and the efficiency. That holds for a uniform film, and for these smeared lines, which have no far tails. Lines with tails could absorb much of that light, and so could a film of very fine grains, unless all three ε₁ are negative. Counting that k would raise the efficiency from 4.1 to 5.4%.", "The remaining notes are on the crystal's structure and ground state.", "Its volume ends 8% smaller than in the measured structure from which it began. The calculation leaves out thermal and zero-point expansion."]}, "run_times": {"this_property": ["HSE06 single point with band energies (76 atoms, 18 k-points, bands at 6 k-points): 41 s on 32 vCPUs (Intel Xeon).", "r²SCAN+rVV10 single point with independent-particle optics (76 atoms, 36 k-points, 279 bands, k·p interpolation between the k-points): 72 s on 16 vCPUs (AMD EPYC).", "r²SCAN+rVV10 single point with independent-particle optics (76 atoms, 36 k-points, 1 k-point for the optics, 97 empty bands): 63 s on 16 vCPUs (Intel Xeon).", "Together these used 58 vCPU-minutes."]}}